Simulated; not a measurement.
{"formula": "Sr3Si2As4", "space_group": "C2/c", "property": "point defect", "of": {"defect": "S on As's site", "site": ["As", "8f", 0.245, 0.4334, 0.2523]}, "method": {"name": "DD-RSH-CAM supercell at one k-point, with the atoms held where r²SCAN+rVV10 left them after a search in PBEsol, and corrected for its size", "program": "VASP 6.6.1, with our DFT code for the band gap and the permittivities, and pydefect 0.10.1 for the correction", "known_error": "Seventeen donors' levels were 0.19 eV from measured ones on average, but the six deeper than 0.1 eV were 0.4 off and the worst 1.7."}, "notes": ["Charges from +1 to −1 were calculated, in a supercell of 54 atoms whose images lie 10.5 Å apart. There, at one mean-value k-point, away from Γ, VASP relaxed eleven defect structures with PBEsol, and then, with r²SCAN+rVV10, the best at each charge that the defect held. A relaxation stops, often at its first step in the second functional, once it is predicted to gain under 4 meV more in the first or 8 meV in the second, and that gain is counted. One that runs out of steps may have up to 50 meV left. The size correction (after Kumagai and Oba) uses a static permittivity of 13.2 to 15.1 by axis. Of two sites it is on the one that is lowest at a charge of +1, by 0.47 eV in PBEsol. Its other charges were started only there, and on another site its levels may differ.", "Only the nearest neighbours are listed, so longer bonds may be left out.", "A shallow level's depth isn't the hybrid's own, since the model takes its mass and permittivity from the study in r²SCAN.", "The remaining notes are on the crystal's structure and ground state.", "The gap in r²SCAN+rVV10 is typically 20 to 30% too narrow, by our tests."], "values": {"host_band_gap_eV": 1.59, "stable_charges": [1, 0], "transition_levels": [{"charges": "+1/0", "above_valence_band_eV": 1.56, "below_conduction_band_eV": 0.03, "kind": "shallow donor"}]}, "structure": {"cell": {"a": 9.197, "b": 16.824, "c": 7.373, "beta": 122.49}, "sites": [["Sr", "4e", 0, 0.0582, 0.25], ["Sr", "4e", 0, 0.5655, 0.25], ["Sr", "4e", 0, 0.8136, 0.25], ["Si", "8f", 0.1514, 0.3209, 0.3441], ["As", "8f", 0.245, 0.4334, 0.2523], ["As", "8f", 0.2467, 0.1968, 0.2816]], "relaxed_in": "r²SCAN+rVV10", "starting_structure": "a measured one from the Crystallography Open Database"}, "ground_state": {"method": "r²SCAN+rVV10", "program": "our DFT code", "energy_above_hull_meV_per_atom": 0, "magnetic_order": "none"}, "notes_on_the_results": {"notes": ["VASP then ran DD-RSH-CAM on three of the defect's structures and on the perfect cell, with the atoms held. Those are the states that were stable in r²SCAN or might become so, and the hybrid hasn't tested any other charge. The valence-band top is the perfect cell's highest level, moved by r²SCAN's step from its k-point to the true top, and the gap of 1.6 eV is DD-RSH-CAM's by our DFT code. DD-RSH-CAM's share of exact exchange falls from 100% at short range to 12% at long range, which is the inverse of the crystal's electronic permittivity, and is half way between at 0.4 Å.", "As the Fermi level rises through the gap, the defect's charge goes from +1 to 0. (+1/0) is shallow: no deeper state of its electron was found, and a hydrogen-like model with a calculated band mass of 0.41 free-electron masses binds it by roughly 0.027 eV. No negative state was found to be stable in the gap (though the crossing (+1/−1) lies only 0.21 eV inside the conduction band).", "Counting from the valence-band top, the study from r²SCAN+rVV10's energies, in HSE06's gap of 1.5 eV, has (+1/0) shallow, about 0.027 eV from the conduction-band bottom by a hydrogen-like model.", "At a charge of +1, it has 1 Si at 2.23 Å, where As had 1 Si at 2.33 Å.", "In DD-RSH-CAM some of the charge is in a band at a charge of 0, so that state is left out.", "These further numbers aren't settled. A state at a charge of 0 isn't counted, since some of the charge is in a band. If it is counted, then by DD-RSH-CAM's own states, at +1, 0 and −1, (+1/0) lies 0.17 eV inside the conduction band. The energy of so spread an electron depends on the cell. At its one k-point, the perfect crystal's lowest empty level lies 0.51 eV above the conduction-band bottom, and the electron gains up to 0.19 eV by exchange with itself."]}, "run_times": {"this_property": ["Our DFT code, r²SCAN DFPT permittivity and Born charges with their ground state (18 atoms, 48 k-points, further k-points of its own for the field's response): 6 s on one H100 GPU.", "Our DFT code, RPA@r²SCAN dielectric matrix at one q-point with its ground state (18 atoms, 3 k-points, 2,007 empty bands, 150 eV screening cutoff): 2.0 min on 16 vCPUs (AMD EPYC).", "Our DFT code, DD-RSH-CAM single point (18 atoms, 36 k-points): 2.6 min on 32 vCPUs (AMD EPYC).", "Our DFT code, DD-RSH-CAM's screened stand-in single point with band energies (18 atoms, 36 k-points, bands at 6 k-points): 3.5 min on 32 vCPUs (AMD EPYC).", "Our DFT code, r²SCAN single point (18 atoms, 3×3×3 k-mesh): 10 s on 4 vCPUs (AMD EPYC).", "Our DFT code, r²SCAN single point (18 atoms, 90 k-points): 10 s on 16 vCPUs (AMD EPYC).", "Our DFT code, r²SCAN single point with band energies (18 atoms, 3×3×3 k-mesh, bands at 66 k-points): 15 s on 16 vCPUs (AMD EPYC).", "Our DFT code, r²SCAN single point with band energies, 2 runs (18 atoms): 11 s (3×3×3 k-mesh, bands at 5 k-points) and 20 s (40 k-points, bands at 4 k-points) on 4 vCPUs (AMD EPYC).", "Our DFT code, HSE06 single point with band energies (18 atoms, 36 k-points, bands at 5 k-points): 3.0 min on 32 vCPUs (AMD EPYC).", "Our DFT code, r²SCAN DFPT Γ-point phonons, permittivity and Born charges with their ground state (18 atoms, 48 k-points, further k-points of its own for the field's response): 3.0 min on 16 vCPUs (AMD EPYC).", "pydefect, finite-size charge corrections, 12 runs: 3 to 5 s each on 4 vCPUs (AMD EPYC), summing to 43 s.", "Its runs, timed or not, include those on the perfect crystal, and the semilocal search for the defect's structures."]}}